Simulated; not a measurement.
{"formula": "Sc4Cu3Au2", "space_group": "C2/m", "property": "plasma frequency and Fermi velocity", "method": {"name": "r²SCAN", "program": "The DFT code and BoltzTraP2 26.3.1", "known_error": "In our tests on 28 metals, its plasma frequencies missed the measured ones by 13% in the median and were mostly too high, most of all in the magnets Fe and FeSn, at 1.7 and 2.6 times the measured."}, "notes": ["BoltzTraP2 interpolated the bands from 2783 irreducible k-points. The sums over the Fermi surface are at 300 K, without spin–orbit coupling. The plasma frequency is Drude's, unscreened. All electrons are taken to have one mean free path λ, which isn't calculated. Correlations that make electrons heavier are left out."], "values": {"plasma_frequency_eV": 3.59, "rms_fermi_velocity_1e5_m_per_s": 3.94, "resistivity_times_mean_free_path_1e-16_ohm_m2": 16.2, "lowest_plasma_frequency_eV": 3.19, "highest_plasma_frequency_eV": 4.14, "resistivity_times_mean_free_path_along_best_axis_1e-16_ohm_m2": 12.4, "resistivity_times_mean_free_path_along_worst_axis_1e-16_ohm_m2": 20.4}, "structure": {"cell": {"a": 8.879, "b": 4.484, "c": 8.081, "beta": 101.73}, "sites": [["Sc", "4i", 0.0694, 0, 0.3433], ["Sc", "4i", 0.3555, 0, 0.1043], ["Cu", "2a", 0, 0, 0], ["Cu", "4i", 0.3681, 0, 0.4429], ["Au", "4i", 0.259, 0, 0.7393]], "relaxed_in": "r²SCAN", "starting_structure": "a calculated one from the Alexandria database"}, "ground_state": {"method": "r²SCAN", "program": "dft", "energy_above_hull_meV_per_atom": 86, "magnetic_order": "none"}, "notes_on_the_results": {"notes": ["The plasma frequency is 4.14 eV at 3° from [10−1], 3.36 at 3° from [101] and 3.19 along b, with a root mean square of 3.59. On their own k-mesh, these sums have 0.56 states per eV and atom at the Fermi level.", "The resistivity times λ is 12.4 × 10⁻¹⁶ Ω m² at 3° from [10−1], 17.9 at 8° from [101] and 20.4 along b, with a harmonic mean of 16.2."]}, "run_times": {"this_property": ["r²SCAN single point with band energies, 9 runs (9 atoms, 300 k-points): from 12 s (bands at 163 k-points) to 38 s (bands at 927 k-points) on 16 vCPUs (Intel Xeon), summing to 3.4 min.", "BoltzTraP2, band interpolation and Boltzmann transport, 4 runs (9 atoms, 5 bands): from 3 s (163 irreducible k-points) to 35 s (2,783 irreducible k-points) on 4 vCPUs (AMD EPYC), summing to 46 s.", "Together these used 57 vCPU-minutes."]}}